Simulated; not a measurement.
{"formula": "SiAs", "space_group": "C2/m", "property": "self-trapping of a carrier as a small polaron", "of": {"carrier": "electron"}, "method": {"name": "r²SCAN+rVV10 supercell at one k-point, searched from several distortions in PBEsol, with the carrier's self-interaction avoided by taking its energy from an orbital of the distorted, neutral cell and its forces from a run with a twentieth of it", "program": "VASP 6.6.1, with our DFT code for the permittivities", "known_error": "In 34 cases in oxides and halides, of which only three were free holes, it agreed with measurement on whether a carrier traps itself."}, "notes": ["A starting distortion around a single atom was calculated for Si, and for no other element.", "Only a few of the crystal's bonds and sites were distorted, so a trap elsewhere isn't ruled out.", "The remaining notes are on the crystal's structure and ground state.", "The gap in r²SCAN+rVV10 is typically 20 to 30% too narrow, by our tests."], "values": {"trapping_energy_eV": 0.0}, "structure": {"cell": {"a": 16.235, "b": 3.67, "c": 9.63, "beta": 107.04}, "sites": [["Si", "4i", 0.0665, 0, 0.0901], ["Si", "4i", 0.2629, 0, 0.7063], ["Si", "4i", 0.368, 0, 0.5853], ["As", "4i", 0.0383, 0, 0.322], ["As", "4i", 0.3342, 0, 0.3282], ["As", "4i", 0.3496, 0, 0.9524]], "relaxed_in": "r²SCAN+rVV10", "starting_structure": "a calculated one from the Open Quantum Materials Database"}, "ground_state": {"method": "r²SCAN+rVV10", "program": "our DFT code", "energy_above_hull_meV_per_atom": 0, "magnetic_order": "none"}, "notes_on_the_results": {"notes": ["The supercell has 48 atoms, and its images lie 9.8 Å apart. In that cell, at one mean-value k-point, away from Γ, VASP relaxed four starting distortions with PBEsol, in which none bound the electron, and then the likeliest of them with r²SCAN+rVV10. In r²SCAN+rVV10, at that k-point, the undistorted cell's lowest empty orbital is 57% on Si and 43% on As, counting only what lies within spheres about the atoms, which would miss much of it if it is s-like.", "No self-trapped electron was found. From the likeliest starting structure it spread too far to count as localised in both functionals, even when the forces that it exerts on the atoms were artificially increased. So the trapping energy is given as 0. A large polaron, wider than the cell, isn't ruled out."]}, "run_times": {"this_property": ["Our DFT code, r²SCAN single point, 2 runs (12 atoms): 6 s (36 k-points) and 26 s (144 k-points) on 4 vCPUs (Intel Xeon).", "Our DFT code, r²SCAN single point with band energies, 4 runs (12 atoms, 36 k-points): from 7 s (bands at 15 k-points) to 22 s (bands at 90 k-points) on 4 vCPUs, summing to 50 s.", "Our DFT code, r²SCAN DFPT Γ-point phonons, permittivity and Born charges with their ground state (12 atoms, 96 k-points, further k-points of its own for the field's response): 77 s on 16 vCPUs (AMD EPYC)."]}}